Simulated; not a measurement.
{"step": "iPr-amd* + NH3* → HiPr-amd* + NH2*", "abbreviations": {"HiPr-amd": "N,N'-diisopropylacetamidine, C8H18N2", "iPr-amd": "N,N'-diisopropylacetamidinate, C8H17N2"}, "face": "Cu(111)", "about": "Part of a network of reactions for the thermal atomic layer deposition of Cu on itself. The slab was cut from the crystal at rev-vdW-DF2's lattice (a = 3.608 Å), and is 6.2 Å thick, with its lowest 50% of atoms held. In rev-vdW-DF2's tests of this slab with Cl, CO and an adatom, a finer k-mesh than the energies' moved an energy of adsorption by up to 0.02 eV (1.4%), a wider cell (where the site was the same) by 0.03 eV (2.2%), and more held layers by 0.04 eV (3.0%), where the percentages are of those energies' mean size.", "method": "Plane-wave PAW DFT in our DFT code. rev-vdW-DF2 made the structures and vibrations, from starts that learned potentials proposed, and r²SCAN+rVV10, optB88-vdW and RPBE are single points on those structures. optB88-vdW is close kin to rev-vdW-DF2, so their agreement shows little, and RPBE has no dispersion, so it binds large fragments too weakly. A star marks what is adsorbed. Each fragment is alone in its cell on a clean face, where a film that grows is crowded and rough. Energies are electronic, with no zero-point energy unless they say so. The slab is Cu100, with its lowest 50 atoms held, in a cell of 1.41 nm² by 25 Å, with a dipole correction. Its k-mesh is 2×2 shifted for structures and 3×3 shifted for energies, which are extrapolated from a Gaussian smearing of 0.2 eV. Each energy had a search for lower electronic states. rev-vdW-DF2's also tested for a magnet, and the other methods have spin only where it found one. Wavenumbers are with the slab held still, so by the reduced mass the stretch of a bond to one of its atoms is too low, by up to about half where that atom is much the lighter. Reactants and products are each at their lowest found, and apart, from runs that aren't among those timed here. Atoms count as bonded within 1.22 times the sum of their covalent radii plus 0.1 Å, and hollows of different stacking aren't told apart.", "search": "The learned potential PET-MAD began 18 scans and 40 guesses with the bonds half made, and refined the lowest, which it also tried at 24 other places. Another learned potential climbed from 32 copies of the lowest tops. DFT tried 4 of the lowest paths, and a lower one may exist. Moves between sites and conformers are taken to be faster than the step. One calculator jumped between all these structures, which is the likely cause of any warning on its trajectory's energy.", "known_errors": ["Against 15 barriers of small molecules on Ru, Rh, Ir and NiAl, derived from measurements (three are those of functionals that match molecular beams, one of them RPBE), the mean absolute error was 0.41 eV (46% of the mean size) in rev-vdW-DF2, 0.50 (55%) in r²SCAN+rVV10, 0.35 (39%) in optB88-vdW and 0.16 (18%) in RPBE. On average rev-vdW-DF2 put the 7 from the gas 0.56 eV (77%) too low, the 5 splittings on the surface 0.29 eV (31%) too low and the 3 recombinations 0.28 eV (22%) too high. In rev-vdW-DF2, 29 differences between them of over 0.2 eV (0.87 on average) were 58% off, and 86% had the right sign. So rev-vdW-DF2 missed our pass mark (0.2 eV and 25%, with differences under 50% off and 85% right in sign). RPBE met it. Trends between faces are barely tested. No measured case had a halogen, a precursor or a large ligand, or was on Mo or a silicide.", "A random 162 steps were searched again on PET-MAD alone, about three times as hard and from another seed. In rev-vdW-DF2 its top was over 0.1 eV lower (about 14% of a typical barrier) in 24, and that much higher in 11. Only 10 of the lower ones were converged saddles that lead to the products, and those were at most 0.5 eV lower.", "As a test of the program alone, VASP made r²SCAN+rVV10 single points on the same structures for 1099 steps of smaller fragments without spin. Its barriers differed from our DFT code's by a mean 0.004 eV (0.6% of their mean size), and by at most 0.03."], "outcome": "The top is a saddle that was converged on DFT's forces, with a negative curvature along its mode. DFT relaxations from its two sides gave the structures before and after it. Those could stop at 0.05 eV/Å, so either may be a shelf and no true minimum.", "top_above_the_reactants_eV": {"rev-vdW-DF2": 0.81, "r²SCAN+rVV10": 0.87, "optB88-vdW": 0.79, "RPBE": 0.92, "range": "0.13 eV, 15% of their mean size (0.08 eV without RPBE)"}, "reaction_energy_eV": {"rev-vdW-DF2": 0.36, "r²SCAN+rVV10": 0.4, "optB88-vdW": 0.34, "RPBE": 0.16, "range": "0.24 eV, 76% of their mean size (0.06 eV without RPBE)", "signs": "agree"}, "rates": {"about": "By transition-state theory, at kT/h over the highest in free energy of the top and the two sides, with no tunnelling, diffusion or count of equivalent paths. Where two fragments meet, a constant is per site, and is to be multiplied by both coverages. The adsorbate's atoms vibrate harmonically on a rigid slab, with imaginary modes and those under 50 cm⁻¹ raised to that, which understates the entropy of what is loosely bound.", "°C": [200, 300, 400], "forward": {"rev-vdW-DF2_zero_point_change_to_the_top_eV": -0.09, "rev-vdW-DF2_prefactor_over_the_top_at_300_°C_per_s": "3.2e+11", "log10_rate_constant_per_s": {"rev-vdW-DF2": [3.9, 5.2, 6.1], "r²SCAN+rVV10": [3.3, 4.7, 5.7], "optB88-vdW": [4.2, 5.4, 6.3], "RPBE": [2.7, 4.2, 5.3], "range": [1.5, 1.2, 1.0], "range_without_RPBE": [0.9, 0.7, 0.6]}}, "backward": {"rev-vdW-DF2_zero_point_change_to_the_top_eV": -0.1, "rev-vdW-DF2_prefactor_over_the_top_at_300_°C_per_s": "1.5e+12", "log10_rate_constant_per_s": {"rev-vdW-DF2": [8.4, 9.0, 9.5], "r²SCAN+rVV10": [8.2, 8.9, 9.4], "optB88-vdW": [8.5, 9.1, 9.6], "RPBE": [5.1, 6.4, 7.2], "range": [3.4, 2.7, 2.4], "range_without_RPBE": [0.3, 0.2, 0.2]}}}, "in_rev-vdW-DF2": {"apart": {"iPr-amd*": "N to 1 Cu (×2)", "NH3*": "N to 1 Cu", "HiPr-amd*": "N to 1 Cu", "NH2*": "N to 2 Cu"}, "along_the_path": {"before": {"eV_against_the_top_on_the_structures_mesh": -0.64, "parting_N28–H31_Å": 1.03, "forming_N17–H31_Å": 2.07, "bonded": "N to 1 Cu (×3)"}, "top": {"eV_against_the_top_on_the_structures_mesh": 0.0, "parting_N28–H31_Å": 1.51, "forming_N17–H31_Å": 1.15, "bonded": "N to 1 Cu (×2)"}, "after": {"eV_against_the_top_on_the_structures_mesh": -0.44, "parting_N28–H31_Å": 3.07, "forming_N17–H31_Å": 1.03, "bonded": "N to 1 Cu; N to 2 Cu"}}, "at_the_top": {"bonds_to_the_slab_Å": {"N6–Cu(s)": [2.05], "N28–Cu(s)": [1.95]}, "own_bonds_Å": {"C1–C5": 1.51, "C5–N6": 1.32, "N6–C7": 1.49, "C7–C9": 1.53, "C7–C13": 1.53, "C5–N17": 1.38, "N17–C18": 1.48, "C18–C20": 1.52, "C18–C24": 1.53, "N17–H31": 1.15}, "bader_charge_e": -0.41, "bader_charges_e": {"C1": 0.01, "C5": 0.98, "N6": -1.1, "C7": 0.33, "C9": 0.03, "C13": 0.01, "N17": -1.09, "C18": 0.34, "C20": 0.01, "C24": 0.01, "N28": -1.08}, "work_function_eV": {"clean": 5.04, "with_it": 3.79}, "d_band_centre_of_the_bonded_atoms_when_clean_eV": -2.45, "largest_move_of_a_slab_atom_Å": 0.24, "wavenumbers_cm-1": "203i 38 48 56 63 88 97 111 134 140 168 170 184 211 215 219 234 260 280 327 356 381 396 410 427 459 472 501 578 647 666 701 759 773 859 891 900 910 927 933 979 1000 1009 1087 1095 1106 1117 1148 1160 1184 1256 1267 1296 1306 1317 1340 1342 1356 1357 1363 1400 1414 1419 1420 1428 1429 1435 1439 1441 1452 1457 1491 1568 1652 2720 2869 2878 2894 2918 2935 2972 2976 2980 2985 3001 3005 3016 3017 3021 3039 3089 3329 3420", "structure_Å": "C1 0.00 0.00 4.23; H2 -0.46 0.81 4.79; H3 0.12 -0.85 4.90; H4 1.00 0.32 3.91; C5 -0.79 -0.39 3.00; N6 -0.46 -1.43 2.26; C7 0.39 -2.52 2.79; H8 0.52 -3.20 1.91; C9 -0.37 -3.37 3.81; H10 -1.33 -3.71 3.39; H11 -0.59 -2.82 4.74; H12 0.22 -4.26 4.08; C13 1.82 -2.19 3.22; H14 1.90 -1.85 4.26; H15 2.26 -1.42 2.57; H16 2.44 -3.09 3.11; N17 -1.90 0.33 2.63; C18 -2.40 1.43 3.49; H19 -2.30 1.11 4.55; C20 -3.89 1.65 3.25; H21 -4.08 1.94 2.20; H22 -4.48 0.75 3.47; H23 -4.25 2.47 3.89; C24 -1.61 2.72 3.29; H25 -0.53 2.57 3.38; H26 -1.93 3.48 4.03; H27 -1.81 3.13 2.28; N28 -3.68 -1.56 2.05; H29 -3.37 -2.45 2.46; H30 -4.64 -1.41 2.37; H31 -2.72 -0.43 2.37; Cu(s) -0.79 -1.52 0.24; Cu(s) -3.44 -1.56 0.11"}}, "notes": ["Whatever has over nine atoms other than H is in a wider cell than the rest. Each energy is taken against its own cell's clean slab."], "run_times": ["a search for a fragment's poses with the learned potential PET-MAD (127 atoms): 1,920 s on 16 vCPUs (Intel Xeon).", "a search for a step's saddles with the learned potential PET-MAD (131 atoms): 1,251 s on 16 vCPUs (Intel Xeon).", "rev-vdW-DF2 search for a saddle and its ends in our DFT code, with the learned potential PET-MAD choosing the steps, 2 runs (131 atoms): 1,517 to 7,461 s each on 16 vCPUs (AMD EPYC, Intel Xeon).", "rev-vdW-DF2 relaxation of a slab in our DFT code (100 atoms): 52 s on 16 vCPUs (AMD EPYC).", "rev-vdW-DF2 single point on a slab in our DFT code, with a search for lower electronic states, 3 runs (100 to 131 atoms): 39 to 812 s each on 16 vCPUs (AMD EPYC, Intel Xeon).", "r²SCAN+rVV10 single point on a slab in our DFT code, with a search for lower electronic states, 2 runs (100 to 131 atoms): 264 to 489 s each on 16 vCPUs (AMD EPYC).", "optB88-vdW single point on a slab in our DFT code, with a search for lower electronic states, 2 runs (100 to 131 atoms): 118 to 194 s each on 16 vCPUs (AMD EPYC, Intel Xeon).", "RPBE single point on a slab in our DFT code, with a search for lower electronic states, 2 runs (100 to 131 atoms): 101 to 118 s each on 16 vCPUs (AMD EPYC, Intel Xeon).", "searches for saddles and their ends with a learned potential, and not DFT (131 atoms): 31 s on one shared H100.", "rev-vdW-DF2 force constants of an adsorbate by finite differences in our DFT code, 6 runs (131 atoms): 1,129 to 3,871 s each on 16 vCPUs (AMD EPYC, Intel Xeon)."]}